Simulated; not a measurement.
{"formula": "BaAlF5", "space_group": "P2_1", "property": "elastic stiffness", "method": {"name": "r²SCAN, from the stresses under strains of about 1% with the atoms relaxed, at 0 K", "program": "dft", "known_error": "In our tests of r²SCAN on semiconductors and insulators without moments, the bulk modulus was typically 6% from the measured one (167 crystals), and the shear modulus 4%, mostly too high (57)."}, "notes": ["The constants are the independent ones, in Voigt's notation, with x along a and y in the plane of a and b.", "The first three moduli are a polycrystal's, as Hill's means of Reuss's and Voigt's bounds, and they give the sound speeds and the Debye temperature. The hydrostatic bulk modulus is a single crystal's, in the limit of zero pressure. The minimum conductivity is Cahill's estimate of what vibrations alone would carry in the same solid fully disordered, at high temperature, and isn't the crystal's.", "An elastically stable crystal can still have unstable vibrations.", "The remaining notes are on the crystal's structure and ground state.", "A real form can lie above another if it is made at high pressure or temperature. DFT can also misrank two forms, as r²SCAN puts rutile above anatase, and hcp Co above bcc.", "The gap of a halide in r²SCAN is typically 25 to 35% too narrow, by our tests."], "values": {"bulk_modulus_GPa": 60.6, "shear_modulus_GPa": 24.8, "young_modulus_GPa": 65.5, "poisson_ratio": 0.32, "elastically_stable": true, "elastic_constants_GPa": {"C11": 122, "C12": 48.5, "C13": 49.9, "C22": 63.8, "C23": 41.3, "C33": 111, "C44": 30.2, "C55": 24.9, "C66": 21.6, "C15": 0.1, "C25": -0.3, "C35": 1.8, "C46": 3.6}, "density_g_per_cm3": 4.59, "hydrostatic_bulk_modulus_GPa": 57.2, "bulk_modulus_bounds_GPa": [57.2, 64.0], "shear_modulus_bounds_GPa": [23.8, 25.8], "universal_anisotropy_index": 0.55, "bulk_over_shear_modulus": 2.44, "young_moduli_along_x_y_z_GPa": [80.8, 39.4, 80.5], "linear_compressibilities_along_x_y_z_per_TPa": [2.01, 11.7, 3.73], "longitudinal_sound_speed_km_per_s": 4.52, "transverse_sound_speed_km_per_s": 2.32, "mean_sound_speed_km_per_s": 2.6, "debye_temperature_K": 326, "minimum_lattice_thermal_conductivity_W_per_m_K": 0.9}, "measured": ["Measured on BaAlF5 (α, orthorhombic, P212121): density 4.53 g/cm³ (powder)."], "structure": {"cell": {"a": 5.257, "b": 9.672, "c": 7.383, "beta": 91.17}, "sites": [["Ba", "2a", 0.0147, 0, 0.387], ["Ba", "2a", 0.4856, 0.3459, 0.1401], ["Al", "2a", 0.017, 0.6308, 0.0758], ["Al", "2a", 0.4745, 0.2356, 0.6311], ["F", "2a", 0.0128, 0.7593, 0.9019], ["F", "2a", 0.0475, 0.5141, 0.2585], ["F", "2a", 0.2, 0.2453, 0.7953], ["F", "2a", 0.2306, 0.5331, 0.9424], ["F", "2a", 0.2496, 0.0497, 0.0307], ["F", "2a", 0.2475, 0.252, 0.448], ["F", "2a", 0.2735, 0.7369, 0.5279], ["F", "2a", 0.2949, 0.7296, 0.1749], ["F", "2a", 0.4407, 0.0555, 0.6376], ["F", "2a", 0.4882, 0.4171, 0.6588]], "relaxed_in": "r²SCAN", "starting_structure": "a measured one from the Crystallography Open Database"}, "ground_state": {"method": "r²SCAN", "program": "dft", "energy_above_hull_meV_per_atom": 9, "magnetic_order": "none"}, "notes_on_the_results": {"notes": ["The remaining notes are on the crystal's structure and ground state.", "The crystal lies 9 meV per atom above another structure of this formula, a measured one (COD 1000129) in space group P2_12_12_1."]}, "run_times": {"this_property": ["r²SCAN relaxation in a fixed cell for the elastic constants, 8 runs (28 atoms, 48 k-points): from 69 s to 7.2 min (both of those: 5 steps) on 4 vCPUs, summing to 23 min.", "r²SCAN relaxation in a fixed cell for the elastic constants (28 atoms, 48 k-points, 3 steps): 21 s on 16 vCPUs (AMD EPYC).", "Together these used 99 vCPU-minutes."]}}